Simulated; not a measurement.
{"formula": "LaRuIn", "space_group": "C2/m", "property": "Mössbauer parameters", "of": {"nucleus": "99Ru"}, "method": {"name": "r²SCAN", "program": "dft", "known_error": "In our tests its isomer shifts missed 11 measured ones by 0.06 mm/s on average, of a range of 1.9."}, "notes": ["The parameters are for atoms at rest. Velocities are for the γ ray of 89.4 keV. The coupling is eQVzz, for the excited level's tabulated quadrupole moment Q of +231 mb (Stone, IAEA, INDC(NDS)-0833, 2021).", "The isomer shift is against Ru metal, from the density at the nucleus by a straight line that is fitted to the measured shifts of 11 sites. Four of those are complex ions, which we calculated in salts of our own choice. We haven't compared this nucleus's calculated couplings with measured ones.", "Spin–orbit coupling is left out, which can move the gradients at and beside In. In our tests it moved some heavy elements' by next to nothing, and Bi's in Bi₂Se₃ by over half."], "structure": {"cell": {"a": 10.46, "b": 4.597, "c": 7.322, "beta": 126.15}, "sites": [["La", "4i", 0.0809, 0, 0.326], ["Ru", "4i", 0.3631, 0, 0.3435], ["In", "4i", 0.3108, 0, 0.916]], "relaxed_in": "r²SCAN", "starting_structure": "a calculated one from the Alexandria database"}, "values": {"sites": {"Ru": {"isomer_shift_mm_per_s": -0.02, "quadrupole_coupling_mm_per_s": 0.84, "Vzz_1e21_V_per_m2": 10.8, "asymmetry": 0.18, "Vzz_axis": "at 23° to its shortest bond (to Ru)"}}}, "ground_state": {"method": "r²SCAN", "program": "dft", "energy_above_hull_meV_per_atom": 71, "magnetic_order": "none"}, "notes_on_the_results": {"notes": ["By Löwdin's projections, Ru's d orbitals hold 7.47 electrons, and dxy + dx²−y² − (dxz + dyz)/2 − dz² is +0.18, with z along the axis of Vzz. These counts move charge from anions to cations, so they compare only between sites with like neighbours, and to about 0.03 electron. A positive imbalance makes Vzz more positive, but uneven p orbitals, which aren't counted, often outweigh it."]}, "run_times": {"this_property": ["r²SCAN single point with electric field gradients, 2 runs (6 atoms): 11 s (1,350 k-points) and 28 s (2,688 k-points) on 16 vCPUs (Intel Xeon).", "r²SCAN single point (6 atoms, 672 k-points): 38 s on 4 vCPUs (Intel Xeon).", "Together these used 13 vCPU-minutes."]}}